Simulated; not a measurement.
{"formula": "Fe3NiSb4", "space_group": "P2/m", "property": "relaxed structure and formation energy", "method": {"name": "r²SCAN", "program": "dft", "known_error": "On magnetic metals in our tests, it missed measured formation enthalpies by 0.08 eV per atom and volumes by 2% on average. Its competing phases and elements may have used any of our builds. Put on one zero, their energies agreed within 0.13 meV per atom in nine of ten, but about one magnetic run in fifty ended in another state."}, "notes": ["A learned potential took the relaxation's first steps, and DFT finished it. No distortion of lower symmetry was looked for, except any that an order of spins or orbitals brings, so the crystal may be unstable against one.", "The values with spin–orbit coupling rest on a further run, with no atom moved and the spins started along c. All the others leave it out.", "The hull is built from a list of measured and predicted phases of these elements, in the same method. Most of those were relaxed by a learned potential and then loosely by DFT, which in a few left the potential's cell as it was.", "In our tests the cohesive energies of 22 transition metals missed by 0.4 eV per atom on average, and a compound carries its elements' errors in proportion.", "The states at the Fermi level are averaged over about 0.1 eV.", "A label such as Fe1 counts that element's sites, in the structure's order.", "Our list of phases has no other structure of this formula, so none was compared.", "r²SCAN puts the magnetic metals Cr, Fe and Co too low in energy beside many of their compounds, so one that has been made can seem unstable, most of all where that element is among its competing phases. In our tests, the formation energies of CoSb, Co₂P, Zr₂Co, HfCo₂, FeGe, FeSi and Cr₃Si lay about 0.1 to 0.2 eV per atom above measured ones, but those of Pt's alloys with Cr or Fe (CrPt₃, FePt, FePt₃ and Fe₃Pt) lay about as far below.", "r²SCAN can give a metal moments that are too large, or that the real one lacks, and can choose the wrong order."], "caution": "Some of these results are doubtful; see the notes after them.", "structure": {"cell": {"a": 5.091, "b": 4.062, "c": 7.063, "beta": 89.88}, "sites": [["Fe", "1a", 0, 0, 0], ["Fe", "1d", 0.5, 0, 0], ["Fe", "1f", 0, 0.5, 0.5], ["Ni", "1h", 0.5, 0.5, 0.5], ["Sb", "2m", 0.2613, 0, 0.6652], ["Sb", "2n", 0.2497, 0.5, 0.1665]], "relaxed_in": "r²SCAN", "before_relaxation": {"source": "a guess, made by putting other elements into another crystal's structure, and relaxing or resizing it with learned potentials", "space_group": "P2/m", "cell": {"a": 5.209, "b": 4.107, "c": 7.03, "beta": 90.2}, "sites": [["Fe", "1a", 0, 0, 0], ["Fe", "1d", 0.5, 0, 0], ["Fe", "1f", 0, 0.5, 0.5], ["Ni", "1h", 0.5, 0.5, 0.5], ["Sb", "2m", 0.2667, 0, 0.6632], ["Sb", "2n", 0.2568, 0.5, 0.1675]]}}, "values": {"formation_energy_eV_per_atom": 0.017, "energy_above_hull_meV_per_atom": 92, "cohesive_energy_eV_per_atom": 3.59, "band_gap_eV": 0.0, "states_at_fermi_level_per_eV_per_atom": 0.54, "unenhanced_sommerfeld_coefficient_mJ_per_K2_per_mol_of_atoms": 1.27, "density_g_per_cm3": 8.11, "volume_Å3_per_atom": 18.25, "magnetic_order": "antiferromagnetic", "kind_of_order_is_decided_in_this_method": true, "net_moment_μB_per_formula_unit": 0.0, "formation_energy_with_spin_orbit_eV_per_atom": 0.02, "band_gap_with_spin_orbit_eV": 0.0, "states_at_fermi_level_with_spin_orbit_per_eV_per_atom": 0.53, "dimensions_of_bonding": 3, "is_polar": false, "nearest_neighbours_Å": {"Fe–Fe": 2.55, "Fe–Ni": 2.55, "Ni–Sb": 2.64, "Fe–Sb": 2.66}, "neighbours": {"Fe1": "2 Fe at 2.55 Å and 6 Sb (4 at 2.67 and 2 at 2.71 Å)", "Fe2": "2 Fe at 2.55 Å and 6 Sb (2 at 2.66 and 4 at 2.67 Å)", "Fe3": "2 Ni at 2.55 Å and 6 Sb (2 at 2.67 and 4 at 2.69 Å)", "Ni": "2 Fe at 2.55 Å and 6 Sb (4 at 2.64 and 2 at 2.68 Å)", "Sb1": "2 Ni at 2.64 Å and 4 Fe (1 at 2.66, 2 at 2.69 and 1 at 2.71 Å)", "Sb2": "5 Fe at 2.67 Å and 1 Ni at 2.68 Å"}, "shortest_distances_of_other_pairs_Å": {"Sb–Sb": 3.37}, "lowest_mixture_of_other_formulas": [{"formula": "FeNiSb6", "space_group": "C2/m", "share_of_atoms": 0.5, "formation_energy_eV_per_atom": -0.077, "structure_is_from": "the Materials Project"}, {"formula": "Fe", "share_of_atoms": 0.312}, {"formula": "NiSb2", "space_group": "Pnnm", "share_of_atoms": 0.188, "formation_energy_eV_per_atom": -0.193, "structure_is_from": "the Materials Project"}], "energy_above_that_mixture_meV_per_atom": 92}, "notes_on_the_results": {"notes": ["The formation energy is relative to ferromagnetic bcc Fe, ferromagnetic fcc Ni and rhombohedral Sb.", "The relaxed crystal is itself among the listed phases, one built by analogy with a form of Fe₃NiAs₄.", "In its magnetic order, a distortion shifts atoms by up to 0.03 Å, which is averaged out in the structure that is given."]}, "run_times": {"relaxation_and_ground_state": ["The learned potential PET-OMat, first guess at the structure, which DFT may not use (8 atoms): 10 s on 4 vCPUs (AMD EPYC).", "r²SCAN single point, 8 runs (8 atoms): from 17 s to 65 s (both of those: 240 k-points, spin-polarised, light settings) on 4 vCPUs, summing to 3.8 min.", "r²SCAN single point, 16 runs (spin-polarised): from 11 s (16 atoms, 112 k-points, light settings) to 75 s (16 atoms, 288 k-points) on 16 vCPUs, summing to 8.4 min.", "r²SCAN relaxation, 4 runs (spin-polarised): from 26 s (8 atoms, 560 k-points, 4 steps) to 67 s (16 atoms, 144 k-points, 5 steps) on 16 vCPUs (Intel Xeon), summing to 2.9 min.", "r²SCAN single point with band energies (16 atoms, 288 k-points, bands at 239 k-points, spin-polarised): 2.1 min on 16 vCPUs (Intel Xeon).", "r²SCAN single point with density of states (16 atoms, 72 k-points, 576-point k-mesh for the density of states, spin-polarised): 38 s on 16 vCPUs (AMD EPYC).", "r²SCAN+SOC single point with density of states (16 atoms, 72 k-points, 576-point k-mesh for the density of states): 6.4 min on 16 vCPUs (Intel Xeon).", "Together these used 5.7 vCPU-hours."]}}